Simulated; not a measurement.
{"step": "AlCl* + H* → Al* + HCl*", "face": "Mo(110)", "about": "Part of a network of reactions for the thermal atomic layer deposition of Mo on itself. The slab was cut from the crystal at rev-vdW-DF2's lattice (a = 3.149 Å), and is 6.7 Å thick, with its lowest 50% of atoms held. In rev-vdW-DF2's tests of this slab with Cl, CO and an adatom, a finer k-mesh than the energies' moved an energy of adsorption by up to 0.03 eV (1.5%), a wider cell (where the site was the same) by 0.02 eV (0.8%), and more held layers by 0.02 eV (0.9%), where the percentages are of those energies' mean size. ", "method": "Plane-wave PAW DFT in our DFT code. rev-vdW-DF2 made the structures and vibrations, from starts that learned potentials proposed, and r²SCAN+rVV10, optB88-vdW and RPBE are single points on those structures. optB88-vdW is close kin to rev-vdW-DF2, so their agreement shows little, and RPBE has no dispersion, so it binds large fragments too weakly. A star marks what is adsorbed. Each fragment is alone in its cell on a clean face, where a film that grows is crowded and rough. Energies are electronic, with no zero-point energy unless they say so. The slab is Mo64, with its lowest 32 atoms held, in a cell of 1.12 nm² by 25 Å, with a dipole correction. Its k-mesh is 2×2 shifted for structures and 3×3 for energies, which are extrapolated from a Gaussian smearing of 0.2 eV. Each energy had a search for lower electronic states. rev-vdW-DF2's also tested for a magnet, and the other methods have spin only where it found one. Wavenumbers are with the slab held still, so by the reduced mass the stretch of a bond to one of its atoms is too low, by up to about half where that atom is much the lighter. Reactants and products are each at their lowest found, and apart, from runs that aren't among those timed here. Atoms count as bonded within 1.22 times the sum of their covalent radii plus 0.1 Å, and hollows of different stacking aren't told apart.", "search": "The learned potential PET-MAD began 108 scans and 240 guesses with the bonds half made, and refined the lowest. Another learned potential climbed from 32 copies of the lowest tops. DFT tried 3 of the lowest paths, and a lower one may exist. Moves between sites and conformers are taken to be faster than the step. One calculator jumped between all these structures, which is the likely cause of any warning on its trajectory's energy. This is a second and harder search, whose top is given in place of the first one's.", "known_errors": ["Against 15 barriers of small molecules on Ru, Rh, Ir and NiAl, derived from measurements (three are those of functionals that match molecular beams, one of them RPBE), the mean absolute error was 0.41 eV (46% of the mean size) in rev-vdW-DF2, 0.50 (55%) in r²SCAN+rVV10, 0.35 (39%) in optB88-vdW and 0.16 (18%) in RPBE. On average rev-vdW-DF2 put the 7 from the gas 0.56 eV (77%) too low, the 5 splittings on the surface 0.29 eV (31%) too low and the 3 recombinations 0.28 eV (22%) too high. In rev-vdW-DF2, 29 differences between them of over 0.2 eV (0.87 on average) were 58% off, and 86% had the right sign. So rev-vdW-DF2 missed our pass mark (0.2 eV and 25%, with differences under 50% off and 85% right in sign). RPBE met it. Trends between faces are barely tested. No measured case had a halogen, a precursor or a large ligand, or was on Mo or a silicide.", "In all 26 whole reactions that were checked against tabulated enthalpies (of metal halides, carbonyls and RuO₄), all four methods put the way from the gaseous precursor to the film too far uphill, by a mean 1.6 to 1.9 eV a molecule (47% to 57% of the mean size). Their spread doesn't show this error, and how it's shared among the steps is unknown.", "A random 162 steps were searched again on PET-MAD alone, about three times as hard and from another seed. In rev-vdW-DF2 its top was over 0.1 eV lower (about 14% of a typical barrier) in 24, and that much higher in 11. Only 10 of the lower ones were converged saddles that lead to the products, and those were at most 0.5 eV lower.", "As a test of the program alone, VASP made r²SCAN+rVV10 single points on the same structures for 1099 steps of smaller fragments without spin. Its barriers differed from our DFT code's by a mean 0.004 eV (0.6% of their mean size), and by at most 0.03."], "outcome": "The top is a saddle that was converged on DFT's forces, with a negative curvature along its mode. DFT relaxations from its two sides gave the structures before and after it. Those could stop at 0.05 eV/Å, so either may be a shelf and no true minimum.", "top_above_the_reactants_eV": {"rev-vdW-DF2": 2.24, "r²SCAN+rVV10": 2.5, "optB88-vdW": 2.27, "RPBE": 2.31, "range": "0.26 eV, 11% of their mean size (0.26 eV without RPBE)"}, "reaction_energy_eV": {"rev-vdW-DF2": 2.13, "r²SCAN+rVV10": 2.33, "optB88-vdW": 2.16, "RPBE": 2.34, "range": "0.21 eV, 9% of their mean size (0.20 eV without RPBE)", "signs": "agree"}, "rates": {"about": "By transition-state theory, at kT/h over the highest in free energy of the top and the two sides, with no tunnelling, diffusion or count of equivalent paths. Where two fragments meet, a constant is per site, and is to be multiplied by both coverages. The adsorbate's atoms vibrate harmonically on a rigid slab, with imaginary modes and those under 50 cm⁻¹ raised to that, which understates the entropy of what is loosely bound.", "°C": [200, 300, 400], "forward": {"rev-vdW-DF2_zero_point_change_to_the_top_eV": -0.02, "rev-vdW-DF2_prefactor_over_the_top_at_300_°C_per_s": "1.4e+13", "log10_rate_constant_per_s": {"rev-vdW-DF2": [-10.5, -6.3, -3.4], "r²SCAN+rVV10": [-13.3, -8.7, -5.4], "optB88-vdW": [-10.8, -6.6, -3.6], "RPBE": [-11.2, -6.9, -3.9], "range": [2.8, 2.4, 2.0], "range_without_RPBE": [2.8, 2.4, 2.0]}}, "backward": {"rev-vdW-DF2_zero_point_change_to_the_top_eV": -0.03, "rev-vdW-DF2_prefactor_over_the_top_at_300_°C_per_s": "1.9e+12", "log10_rate_constant_per_s": {"rev-vdW-DF2": [11.4, 11.6, 11.7], "r²SCAN+rVV10": [10.7, 11.0, 11.2], "optB88-vdW": [11.5, 11.6, 11.7], "RPBE": [12.9, 12.8, 12.7], "range": [2.2, 1.8, 1.5], "range_without_RPBE": [0.8, 0.6, 0.5]}}}, "in_rev-vdW-DF2": {"apart": {"AlCl*": "Al to 4 Mo", "H*": "H to 3 Mo", "Al*": "Al to 4 Mo", "HCl*": "Cl to 1 Mo"}, "along_the_path": {"before": {"eV_against_the_top_on_the_structures_mesh": -2.3, "parting_Al1–Cl2_Å": 2.11, "forming_Cl2–H3_Å": 4.52, "bonded": "Al to 4 Mo; H to 3 Mo"}, "top": {"eV_against_the_top_on_the_structures_mesh": 0.0, "parting_Al1–Cl2_Å": 3.11, "forming_Cl2–H3_Å": 1.35, "bonded": "Al to 4 Mo"}, "after": {"eV_against_the_top_on_the_structures_mesh": -0.01, "parting_Al1–Cl2_Å": 3.3, "forming_Cl2–H3_Å": 1.35, "bonded": "Al to 4 Mo"}}, "at_the_top": {"bonds_to_the_slab_Å": {"Al1–Mo(s)": [2.57, 2.57, 2.88, 2.97]}, "own_bonds_Å": {"Cl2–H3": 1.35}, "bader_charge_e": 0.44, "bader_charges_e": {"Al1": 0.58, "Cl2": -0.37, "H3": 0.23}, "work_function_eV": {"clean": 4.84, "with_it": 4.8}, "d_band_centre_of_the_bonded_atoms_when_clean_eV": -0.21, "largest_move_of_a_slab_atom_Å": 0.07, "wavenumbers_cm-1": "33i 21 39 111 168 196 281 479 2049", "structure_Å": "Al1 0.00 0.00 1.96; Cl2 1.84 -1.82 3.69; H3 2.15 -2.26 2.45; Mo(s) -1.00 -1.28 -0.02; Mo(s) -1.86 1.32 0.07; Mo(s) 1.76 -1.24 0.04; Mo(s) 0.89 1.38 -0.01"}}, "notes": ["In RPBE the top lies below the reactants or the products, so the barrier is only the rise to the higher of those."], "run_times": ["a search for a fragment's poses with the learned potential PET-MAD (66 atoms): 335 s on 16 vCPUs (AMD EPYC 9755).", "a search for a step's saddles with the learned potential PET-MAD (67 atoms): 4,830 s on 16 vCPUs (AMD EPYC 9755).", "rev-vdW-DF2 search for a saddle and its ends in our DFT code, with the learned potential PET-MAD choosing the steps, 2 runs (67 atoms): 1,415 to 5,149 s each on 16 vCPUs (AMD EPYC 9755).", "rev-vdW-DF2 relaxation of a slab in our DFT code (64 atoms): 29 s on 16 vCPUs (AMD EPYC).", "rev-vdW-DF2 single point on a slab in our DFT code, with a search for lower electronic states, 3 runs (64 to 67 atoms): 20 to 387 s each on 16 vCPUs (AMD EPYC, Intel Xeon 6975P-C).", "r²SCAN+rVV10 single point on a slab in our DFT code, with a search for lower electronic states, 2 runs (64 to 67 atoms): 166 to 228 s each on 16 vCPUs (AMD EPYC, Intel Xeon 6975P-C).", "optB88-vdW single point on a slab in our DFT code, with a search for lower electronic states, 2 runs (64 to 67 atoms): 41 to 76 s each on 16 vCPUs (AMD EPYC, Intel Xeon 6975P-C).", "RPBE single point on a slab in our DFT code, with a search for lower electronic states, 2 runs (64 to 67 atoms): 45 to 54 s each on 16 vCPUs (AMD EPYC, Intel Xeon 6975P-C).", "searches for saddles and their ends with a learned potential, and not DFT (67 atoms): 19 s on one shared H100.", "rev-vdW-DF2 force constants of an adsorbate by finite differences in our DFT code (67 atoms): 410 s on 16 vCPUs (Intel Xeon 6975P-C)."]}